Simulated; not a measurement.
{"formula": "Ti2Pd9In", "space_group": "P4/mmm", "property": "electric field gradients and quadrupole couplings", "method": {"name": "r²SCAN", "program": "our DFT code", "known_error": "In our tests on 74 crystals, 83 quadrupole couplings of various elements lay typically 10% from the measured ones, and within 25% four times in five, though small ones can be far off."}, "notes": ["The gradients are for atoms at rest. Vzz is the tensor's principal value of largest size. A coupling is the size of eQVzz/h, for the isotope's tabulated quadrupole moment Q (Stone, IAEA, INDC(NDS)-0833, 2021). A site's number counts its element's sites in the structure's order.", "Spin–orbit coupling is left out, which can move the gradients at and beside In. In our tests it moved some heavy elements' by next to nothing, and Bi's in Bi₂Se₃ by over half."], "caution": "Some of these results are doubtful; see the notes after them.", "values": {"sites": {"Ti": {"Vzz_1e21_V_per_m2": 0.1, "asymmetry": 0.0, "isotope": "49Ti", "quadrupole_coupling_size_MHz": 0.581, "highest_NQR_line_MHz": 0.124}, "Pd1": {"Vzz_1e21_V_per_m2": -6.24, "asymmetry": 0.0, "isotope": "105Pd", "quadrupole_coupling_size_MHz": 99.6, "highest_NQR_line_MHz": 29.9}, "Pd2": {"Vzz_1e21_V_per_m2": -7.1, "asymmetry": 0.2, "isotope": "105Pd", "quadrupole_coupling_size_MHz": 113, "highest_NQR_line_MHz": 33.7}, "Pd3": {"Vzz_1e21_V_per_m2": -8.33, "asymmetry": 0.0, "isotope": "105Pd", "quadrupole_coupling_size_MHz": 133, "highest_NQR_line_MHz": 39.9}, "Pd4": {"Vzz_1e21_V_per_m2": -8.84, "asymmetry": 0.08, "isotope": "105Pd", "quadrupole_coupling_size_MHz": 141, "highest_NQR_line_MHz": 42.3}, "In": {"Vzz_1e21_V_per_m2": 2.03, "asymmetry": 0.0, "Vzz_axis": "along c", "isotope": "115In", "quadrupole_coupling_size_MHz": 37.9, "highest_NQR_line_MHz": 6.31}}}, "structure": {"cell": {"a": 3.926, "c": 11.805}, "sites": [["Ti", "2g", 0, 0, 0.3323], ["Pd", "1c", 0.5, 0.5, 0], ["Pd", "2e", 0, 0.5, 0.5], ["Pd", "2h", 0.5, 0.5, 0.3375], ["Pd", "4i", 0, 0.5, 0.1764], ["In", "1a", 0, 0, 0]], "relaxed_in": "r²SCAN", "starting_structure": "a calculated one from the Alexandria database"}, "ground_state": {"method": "r²SCAN", "program": "our DFT code", "energy_above_hull_meV_per_atom": 0, "magnetic_order": "none"}, "notes_on_the_results": {"notes": ["By Löwdin's projections, In's p orbital along the axis of Vzz holds 0.70 electrons, and the two across it 0.67 each on average. These counts move charge from anions to cations, so they compare only between sites with like neighbours, and to about 0.03 electron. In our tests an imbalance of under 0.2 electron followed the gradient poorly.", "The gradient at Pd1, Pd2, Pd3 and Pd4 is what is left of large parts that cancel. In our repeats of gradients over 0.3 × 10²¹ V/m² that passed our other checks, our DFT code's and VASP's sizes differed by over a quarter at 3 of 36 sites of Pd and 12 of 55 of Pt.", "At Ti, Pd1, Pd2, Pd3 and Pd4, a coarser mesh of k-points may change the gradient by up to a quarter, or by 0.04 × 10²¹ V/m² where it is small."]}, "run_times": {"this_property": ["Our DFT code, r²SCAN single point with electric field gradients (12 atoms, 1,014 k-points): 8 s on 16 vCPUs (AMD EPYC).", "Our DFT code, r²SCAN single point with electric field gradients (12 atoms, 486 k-points): 50 s on 4 vCPUs (Intel Xeon).", "Our DFT code, r²SCAN single point (12 atoms, 486 k-points): 74 s on 4 vCPUs (Intel Xeon).", "Together these used 10 vCPU-minutes."]}}